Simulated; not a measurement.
{"material": "amorphous CaSnO₃ on 4H-SiC", "family": "amorphous insulators on GaN and silicon carbide", "design": {"channel": "4H-SiC", "host": "Sn", "guest": "Ca", "share": 0.5, "nitrogen": 0}, "what": "one periodic stack of amorphous CaSnO₃ and 4H-SiC(0001), with two interfaces", "formula": "Ca21Sn21C120H24O75Si120", "method": "Quenched from the melt with the learned potential PET-MAD, and partly relaxed in r²SCAN with the channel's inner planes held. The barriers use this stack's line-up, HSE06 edges for the channel, and dielectric-dependent PBE0 edges for the vibrating glass. The channel is two mirrored halves, whose backs are capped with hydrogen and face each other across a gap.", "check_against_measurements": {"summary": "Barriers for holes were compared with 18 photoemission values from three groups, mostly of simple oxides on GaN. A change of insulator within one group's values was 0.63 eV off, against 1.03 eV for predicting no change, but among the metal oxides alone it was hardly better than predicting no change. Barriers for electrons failed the same check (1.6 eV off, no better than no change), and oxynitrides, the interface's own dipole and the other properties are unchecked.", "properties": {"barrier for holes": {"bar": "missed, with an error in a change of 0.63 eV, where 0.5 was allowed and predicting no change gives 1.03", "least_change_taken_as_resolved": "0.65 eV"}}, "failed": {"barrier for electrons": "an error in a change of 1.63 eV, against a bar of 0.50 and 1.60 for predicting no change"}}, "known_limit": "Against 12 measured cases on GaN and SiC, ten of this method's conduction edges were within about 0.8 eV, as often high as low. MgO's was about 3 eV too low, and that of an oxide of Al and Ti 1.5 eV too high. So a change in the barrier for electrons between insulators was no better than predicting none.", "caveats": ["By our own rule, a cell is partly crystallised if its cations' strongest Bragg peak is over half a perfect crystal's. Glassy ones have 0.15 to 0.4 of it, and some lie between.", "The hybrid's gaps of these glasses can miss those of real films by about 2 eV either way. Silica's is 9.9 eV against a measured 8.9 (Afanas'ev and Stesmans, 2000), and MgO's barriers on GaN are 2.3 eV for holes and 0.1 for electrons, against a measured 1.2 and 2.8 (Supardan and colleagues, 2019)."], "quench_ps": 13.8, "partly_crystallised": false, "strongest_bragg_peak_of_the_cations": 0.323, "barriers_ev": {"electrons": -1.564, "holes": 2.595}, "r2scan_gap_at_one_k_point_ev": 1.057, "largest_force_left_ev_angstrom": 0.048, "structure_from_learned_potential": {"lattice_angstrom": [[9.228, 5.328, 0.0], [-9.228, 5.328, 0.0], [0.0, 0.0, 46.811]], "sites_fractional": [["Si", 0.9985, 0.499, 0.585], ["Si", 0.1646, 0.832, 0.586], ["Si", 0.0001, 0.0003, 0.5843], ["Si", 0.1662, 0.3308, 0.5835], ["Si", 0.3307, 0.6647, 0.5861], ["Si", 0.3337, 0.1668, 0.587], ["Si", 0.4941, 0.4947, 0.5859], ["Si", 0.6666, 0.8307, 0.5846], ["Si", 0.5041, 0.9968, 0.5874], ["Si", 0.6646, 0.3347, 0.5871], ["Si", 0.8338, 0.667, 0.5844], ["Si", 0.8336, 0.1638, 0.5853], ["C", 0.1657, 0.6662, 0.5723], ["C", 0.3352, 0.9993, 0.574], ["C", 0.1685, 0.1661, 0.5715], ["C", 0.3315, 0.4996, 0.5717], ["C", 0.4985, 0.8303, 0.5724], ["C", 0.4978, 0.3313, 0.5722], ["C", 0.6636, 0.6621, 0.5722], ["C", 0.8328, 0.9984, 0.5712], ["C", 0.6666, 0.1665, 0.5732], ["C", 0.8328, 0.499, 0.572], ["C", 0.0008, 0.8336, 0.5715], ["C", 0.9996, 0.3325, 0.5717], ["Si", 0.1665, 0.6667, 0.5319], ["Si", 0.3341, 0.0002, 0.5326], ["Si", 0.1675, 0.1667, 0.5315], ["Si", 0.3333, 0.5002, 0.5316], ["Si", 0.4994, 0.8329, 0.532], ["Si", 0.4995, 0.3328, 0.5321], ["Si", 0.6657, 0.6654, 0.5318], ["Si", 0.8331, 0.9998, 0.5314], ["Si", 0.6662, 0.1665, 0.5324], ["Si", 0.833, 0.4995, 0.5318], ["Si", 0.0003, 0.8333, 0.5315], ["Si", 0.9997, 0.3332, 0.5315], ["C", 0.1667, 0.5, 0.5183], ["C", 0.3333, 0.8333, 0.5183], ["C", 0.1667, 1.0, 0.5183], ["C", 0.3333, 0.3333, 0.5183], ["C", 0.5, 0.6667, 0.5183], ["C", 0.5, 0.1667, 0.5183], ["C", 0.6667, 0.5, 0.5183], ["C", 0.8333, 0.8333, 0.5183], ["C", 0.6667, 1.0, 0.5183], ["C", 0.8333, 0.3333, 0.5183], ["C", 0.0, 0.6667, 0.5183], ["C", 0.0, 0.1667, 0.5183], ["Si", 0.1667, 0.5, 0.4779], ["Si", 0.3333, 0.8333, 0.4779], ["Si", 0.1667, 1.0, 0.4779], ["Si", 0.3333, 0.3333, 0.4779], ["Si", 0.5, 0.6667, 0.4779], ["Si", 0.5, 0.1667, 0.4779], ["Si", 0.6667, 0.5, 0.4779], ["Si", 0.8333, 0.8333, 0.4779], ["Si", 0.6667, 1.0, 0.4779], ["Si", 0.8333, 0.3333, 0.4779], ["Si", 0.0, 0.6667, 0.4779], ["Si", 0.0, 0.1667, 0.4779], ["C", 0.1667, 0.6667, 0.4644], ["C", 0.3333, 0.0, 0.4644], ["C", 0.1667, 0.1667, 0.4644], ["C", 0.3333, 0.5, 0.4644], ["C", 0.5, 0.8333, 0.4644], ["C", 0.5, 0.3333, 0.4644], ["C", 0.6667, 0.6667, 0.4644], ["C", 0.8333, 0.0, 0.4644], ["C", 0.6667, 0.1667, 0.4644], ["C", 0.8333, 0.5, 0.4644], ["C", 0.0, 0.8333, 0.4644], ["C", 0.0, 0.3333, 0.4644], ["Si", 0.1667, 0.6667, 0.4241], ["Si", 0.3333, 0.0, 0.4241], ["Si", 0.1667, 0.1667, 0.4241], ["Si", 0.3333, 0.5, 0.4241], ["Si", 0.5, 0.8333, 0.4241], ["Si", 0.5, 0.3333, 0.4241], ["Si", 0.6667, 0.6667, 0.4241], ["Si", 0.8333, 0.0, 0.4241], ["Si", 0.6667, 0.1667, 0.4241], ["Si", 0.8333, 0.5, 0.4241], ["Si", 0.0, 0.8333, 0.4241], ["Si", 0.0, 0.3333, 0.4241], ["C", 1.0, 0.5, 0.4107], ["C", 0.1667, 0.8333, 0.4107], ["C", 0.0, 0.0, 0.4107], ["C", 0.1667, 0.3333, 0.4107], ["C", 0.3333, 0.6667, 0.4107], ["C", 0.3333, 0.1667, 0.4107], ["C", 0.5, 0.5, 0.4107], ["C", 0.6667, 0.8333, 0.4107], ["C", 0.5, 1.0, 0.4107], ["C", 0.6667, 0.3333, 0.4107], ["C", 0.8333, 0.6667, 0.4107], ["C", 0.8333, 0.1667, 0.4107], ["Si", 1.0, 0.5, 0.3703], ["Si", 0.1667, 0.8333, 0.3703], ["Si", 0.0, 0.0, 0.3703], ["Si", 0.1667, 0.3333, 0.3703], ["Si", 0.3333, 0.6667, 0.3703], ["Si", 0.3333, 0.1667, 0.3703], ["Si", 0.5, 0.5, 0.3703], ["Si", 0.6667, 0.8333, 0.3703], ["Si", 0.5, 1.0, 0.3703], ["Si", 0.6667, 0.3333, 0.3703], ["Si", 0.8333, 0.6667, 0.3703], ["Si", 0.8333, 0.1667, 0.3703], ["C", 0.1667, 0.6667, 0.3568], ["C", 0.3333, 0.0, 0.3568], ["C", 0.1667, 0.1667, 0.3568], ["C", 0.3333, 0.5, 0.3568], ["C", 0.5, 0.8333, 0.3568], ["C", 0.5, 0.3333, 0.3568], ["C", 0.6667, 0.6667, 0.3568], ["C", 0.8333, 0.0, 0.3568], ["C", 0.6667, 0.1667, 0.3568], ["C", 0.8333, 0.5, 0.3568], ["C", 0.0, 0.8333, 0.3568], ["C", 0.0, 0.3333, 0.3568], ["H", 0.1667, 0.6667, 0.3339], ["H", 0.3333, 0.0, 0.3339], ["H", 0.1667, 0.1667, 0.3339], ["H", 0.3333, 0.5, 0.3339], ["H", 0.5, 0.8333, 0.3339], ["H", 0.5, 0.3333, 0.3339], ["H", 0.6667, 0.6667, 0.3339], ["H", 0.8333, 0.0, 0.3339], ["H", 0.6667, 0.1667, 0.3339], ["H", 0.8333, 0.5, 0.3339], ["H", 0.0, 0.8333, 0.3339], ["H", 0.0, 0.3333, 0.3339], ["Si", 0.0027, 0.5059, 0.0016], ["Si", 0.1698, 0.8386, 0.9996], ["Si", 0.0034, 0.0032, 1.0], ["Si", 0.1677, 0.3373, 0.9973], ["Si", 0.3379, 0.6722, 0.9996], ["Si", 0.3369, 0.1689, 0.9984], ["Si", 0.5015, 0.5021, 0.999], ["Si", 0.6688, 0.8375, 0.0], ["Si", 0.5023, 0.0043, 0.9993], ["Si", 0.6718, 0.3406, 0.9995], ["Si", 0.8364, 0.6705, 0.0019], ["Si", 0.8338, 0.1703, 0.9982], ["C", 0.1715, 0.6721, 0.0135], ["C", 0.3363, 0.003, 0.0132], ["C", 0.1694, 0.1712, 0.0124], ["C", 0.335, 0.5029, 0.0124], ["C", 0.5035, 0.8381, 0.0132], ["C", 0.5031, 0.3373, 0.0127], ["C", 0.6677, 0.6699, 0.0131], ["C", 0.8352, 0.0033, 0.0128], ["C", 0.6681, 0.171, 0.0128], ["C", 0.8356, 0.5043, 0.0146], ["C", 0.0027, 0.8368, 0.0139], ["C", 0.0014, 0.336, 0.0126], ["Si", 0.1679, 0.6679, 0.0537], ["Si", 0.334, 0.0007, 0.0534], ["Si", 0.1673, 0.1679, 0.053], ["Si", 0.3332, 0.4999, 0.0531], ["Si", 0.5005, 0.8342, 0.0536], ["Si", 0.5002, 0.3338, 0.0532], ["Si", 0.6664, 0.667, 0.0537], ["Si", 0.8336, 0.0008, 0.0534], ["Si", 0.6667, 0.1674, 0.0532], ["Si", 0.8333, 0.5003, 0.0543], ["Si", 0.0009, 0.8342, 0.0539], ["Si", 0.0004, 0.3332, 0.0532], ["C", 0.1667, 0.5, 0.0671], ["C", 0.3333, 0.8333, 0.0671], ["C", 0.1667, 1.0, 0.0671], ["C", 0.3333, 0.3333, 0.0671], ["C", 0.5, 0.6667, 0.0671], ["C", 0.5, 0.1667, 0.0671], ["C", 0.6667, 0.5, 0.0671], ["C", 0.8333, 0.8333, 0.0671], ["C", 0.6667, 1.0, 0.0671], ["C", 0.8333, 0.3333, 0.0671], ["C", 0.0, 0.6667, 0.0671], ["C", 0.0, 0.1667, 0.0671], ["Si", 0.1667, 0.5, 0.1076], ["Si", 0.3333, 0.8333, 0.1076], ["Si", 0.1667, 1.0, 0.1076], ["Si", 0.3333, 0.3333, 0.1076], ["Si", 0.5, 0.6667, 0.1076], ["Si", 0.5, 0.1667, 0.1076], ["Si", 0.6667, 0.5, 0.1076], ["Si", 0.8333, 0.8333, 0.1076], ["Si", 0.6667, 1.0, 0.1076], ["Si", 0.8333, 0.3333, 0.1076], ["Si", 0.0, 0.6667, 0.1076], ["Si", 0.0, 0.1667, 0.1076], ["C", 0.1667, 0.6667, 0.121], ["C", 0.3333, 0.0, 0.121], ["C", 0.1667, 0.1667, 0.121], ["C", 0.3333, 0.5, 0.121], ["C", 0.5, 0.8333, 0.121], ["C", 0.5, 0.3333, 0.121], ["C", 0.6667, 0.6667, 0.121], ["C", 0.8333, 0.0, 0.121], ["C", 0.6667, 0.1667, 0.121], ["C", 0.8333, 0.5, 0.121], ["C", 0.0, 0.8333, 0.121], ["C", 0.0, 0.3333, 0.121], ["Si", 0.1667, 0.6667, 0.1614], ["Si", 0.3333, 0.0, 0.1614], ["Si", 0.1667, 0.1667, 0.1614], ["Si", 0.3333, 0.5, 0.1614], ["Si", 0.5, 0.8333, 0.1614], ["Si", 0.5, 0.3333, 0.1614], ["Si", 0.6667, 0.6667, 0.1614], ["Si", 0.8333, 0.0, 0.1614], ["Si", 0.6667, 0.1667, 0.1614], ["Si", 0.8333, 0.5, 0.1614], ["Si", 0.0, 0.8333, 0.1614], ["Si", 0.0, 0.3333, 0.1614], ["C", 1.0, 0.5, 0.1747], ["C", 0.1667, 0.8333, 0.1747], ["C", 0.0, 0.0, 0.1747], ["C", 0.1667, 0.3333, 0.1747], ["C", 0.3333, 0.6667, 0.1747], ["C", 0.3333, 0.1667, 0.1747], ["C", 0.5, 0.5, 0.1747], ["C", 0.6667, 0.8333, 0.1747], ["C", 0.5, 1.0, 0.1747], ["C", 0.6667, 0.3333, 0.1747], ["C", 0.8333, 0.6667, 0.1747], ["C", 0.8333, 0.1667, 0.1747], ["Si", 1.0, 0.5, 0.2152], ["Si", 0.1667, 0.8333, 0.2152], ["Si", 0.0, 0.0, 0.2152], ["Si", 0.1667, 0.3333, 0.2152], ["Si", 0.3333, 0.6667, 0.2152], ["Si", 0.3333, 0.1667, 0.2152], ["Si", 0.5, 0.5, 0.2152], ["Si", 0.6667, 0.8333, 0.2152], ["Si", 0.5, 1.0, 0.2152], ["Si", 0.6667, 0.3333, 0.2152], ["Si", 0.8333, 0.6667, 0.2152], ["Si", 0.8333, 0.1667, 0.2152], ["C", 0.1667, 0.6667, 0.2286], ["C", 0.3333, 0.0, 0.2286], ["C", 0.1667, 0.1667, 0.2286], ["C", 0.3333, 0.5, 0.2286], ["C", 0.5, 0.8333, 0.2286], ["C", 0.5, 0.3333, 0.2286], ["C", 0.6667, 0.6667, 0.2286], ["C", 0.8333, 0.0, 0.2286], ["C", 0.6667, 0.1667, 0.2286], ["C", 0.8333, 0.5, 0.2286], ["C", 0.0, 0.8333, 0.2286], ["C", 0.0, 0.3333, 0.2286], ["H", 0.1667, 0.6667, 0.2515], ["H", 0.3333, 0.0, 0.2515], ["H", 0.1667, 0.1667, 0.2515], ["H", 0.3333, 0.5, 0.2515], ["H", 0.5, 0.8333, 0.2515], ["H", 0.5, 0.3333, 0.2515], ["H", 0.6667, 0.6667, 0.2515], ["H", 0.8333, 0.0, 0.2515], ["H", 0.6667, 0.1667, 0.2515], ["H", 0.8333, 0.5, 0.2515], ["H", 0.0, 0.8333, 0.2515], ["H", 0.0, 0.3333, 0.2515], ["O", 0.158, 0.8299, 0.6213], ["Sn", 0.937, 0.0897, 0.6492], ["O", 0.5196, 0.6787, 0.9148], ["O", 0.2342, 0.0086, 0.822], ["O", 0.7483, 0.0176, 0.672], ["O", 0.0348, 0.2253, 0.8514], ["O", 0.2541, 0.2183, 0.7301], ["O", 0.6638, 0.3475, 0.6212], ["O", 0.1398, 0.1593, 0.6707], ["O", 0.5086, 0.0024, 0.9639], ["O", 0.0287, 0.1737, 0.7797], ["O", 0.8978, 0.3837, 0.9159], ["O", 0.9184, 0.5623, 0.8494], ["Ca", 0.1583, 0.5304, 0.9348], ["O", 0.5991, 0.7056, 0.6743], ["Sn", 0.9361, 0.1844, 0.8151], ["O", 0.6425, 0.3798, 0.8005], ["O", 0.6731, 0.8298, 0.6191], ["Ca", 0.1367, 0.0839, 0.8618], ["O", 0.3932, 0.8108, 0.7432], ["O", 0.3312, 0.778, 0.9092], ["Sn", 0.4955, 0.8449, 0.9379], ["O", 0.6607, 0.8299, 0.9637], ["O", 0.5119, 0.9834, 0.6224], ["Sn", 0.9912, 0.7725, 0.6489], ["Sn", 0.7731, 0.7963, 0.8223], ["Ca", 0.6569, 0.5412, 0.6522], ["Sn", 0.7041, 0.2599, 0.7735], ["O", 0.8372, 0.674, 0.6191], ["O", 0.6771, 0.5993, 0.8451], ["O", 0.5195, 0.1927, 0.7505], ["Ca", 0.8117, 0.9758, 0.7606], ["Ca", 0.7164, 0.6008, 0.7657], ["O", 0.4761, 0.2995, 0.8474], ["Ca", 0.4445, 0.4919, 0.8248], ["O", 0.6441, 0.8395, 0.7288], ["O", 0.9893, 0.3089, 0.666], ["Sn", 0.4859, 0.2913, 0.7164], ["O", 0.4707, 0.369, 0.6773], ["Ca", 0.4153, 0.6483, 0.7092], ["O", 0.3425, 0.1688, 0.9643], ["Sn", 0.3123, 0.3859, 0.761], ["O", 0.8253, 0.1631, 0.9639], ["Ca", 0.8786, 0.0495, 0.9311], ["O", 0.9998, 0.9957, 0.965], ["O", 0.1617, 0.7042, 0.7844], ["Sn", 0.8625, 0.532, 0.712], ["Ca", 0.0734, 0.2741, 0.7084], ["O", 0.0075, 0.0059, 0.6188], ["Sn", 0.1571, 0.029, 0.7053], ["O", 0.8316, 0.4643, 0.7541], ["Ca", 0.9755, 0.3963, 0.8714], ["O", 0.3469, 0.6842, 0.9645], ["O", 0.4739, 0.4807, 0.6207], ["Sn", 0.3201, 0.3207, 0.6485], ["O", 0.7283, 0.255, 0.8593], ["O", 0.375, 0.093, 0.6978], ["O", 0.2923, 0.5071, 0.792], ["O", 0.7608, 0.9847, 0.8189], ["Ca", 0.8554, 0.6949, 0.882], ["O", 0.0041, 0.5222, 0.9672], ["O", 0.8454, 0.8298, 0.9193], ["O", 0.6914, 0.3414, 0.6991], ["Sn", 0.6696, 0.6642, 0.9394], ["Ca", 0.5599, 0.0151, 0.7197], ["O", 0.8409, 0.162, 0.62], ["Ca", 0.7825, 0.3041, 0.6538], ["O", 0.3297, 0.169, 0.6224], ["O", 0.5077, 0.5077, 0.9636], ["O", 0.1365, 0.8692, 0.6794], ["O", 0.9991, 0.4965, 0.6205], ["Ca", 0.4201, 0.7563, 0.792], ["O", 0.1674, 0.8431, 0.9649], ["Sn", 0.4322, 0.1745, 0.8122], ["O", 0.6976, 0.5208, 0.9155], ["Ca", 0.057, 0.7631, 0.8202], ["O", 0.2839, 0.4746, 0.6707], ["O", 0.0723, 0.5996, 0.7195], ["O", 0.4317, 0.8519, 0.6788], ["O", 0.8871, 0.5751, 0.6686], ["Sn", 0.5656, 0.8517, 0.6507], ["Ca", 0.0623, 0.4675, 0.7705], ["Sn", 0.1501, 0.4841, 0.6434], ["O", 0.1376, 0.0628, 0.9102], ["O", 0.6921, 0.3588, 0.9647], ["Ca", 0.6155, 0.0181, 0.854], ["O", 0.5529, 0.084, 0.8051], ["Ca", 0.1339, 0.0389, 0.7792], ["O", 0.2181, 0.474, 0.8889], ["Sn", 0.3843, 0.6662, 0.8832], ["O", 0.504, 0.4681, 0.7396], ["O", 0.6453, 0.992, 0.9101], ["Sn", 0.1947, 0.769, 0.7438], ["Sn", 0.8591, 0.5186, 0.9391], ["O", 0.7624, 0.1457, 0.7493], ["O", 0.6036, 0.6959, 0.7954], ["O", 0.8941, 0.8789, 0.6644], ["Sn", 0.7063, 0.4151, 0.8426], ["O", 0.1475, 0.921, 0.7416], ["O", 0.4614, 0.7495, 0.8457], ["Sn", 0.0584, 0.8882, 0.9362], ["O", 0.8803, 0.3258, 0.8023], ["O", 0.1662, 0.3281, 0.6194], ["Ca", 0.6736, 0.1915, 0.9329], ["O", 0.2127, 0.458, 0.7358], ["Sn", 0.7749, 0.8358, 0.6999], ["Ca", 0.3112, 0.2973, 0.9349], ["O", 0.3334, 0.2698, 0.7927], ["O", 0.9604, 0.0124, 0.7178], ["O", 0.9083, 0.8175, 0.7897], ["O", 0.0123, 0.6984, 0.9167], ["O", 0.1714, 0.3483, 0.9624], ["O", 0.8049, 0.6804, 0.7195], ["Ca", 0.3473, 0.9856, 0.6539], ["O", 0.8341, 0.6689, 0.9661], ["O", 0.9437, 0.8743, 0.8491], ["O", 0.3211, 0.6573, 0.6215]]}, "structure_after_r2scan": {"lattice_angstrom": [[9.228, 5.328, 0.0], [-9.228, 5.328, 0.0], [0.0, 0.0, 46.811]], "sites_fractional": [["Si", 0.9974, 0.4973, 0.585], ["Si", 0.1633, 0.8302, 0.586], ["Si", 0.9991, 0.9989, 0.5842], ["Si", 0.1653, 0.3291, 0.5833], ["Si", 0.3303, 0.6632, 0.5861], ["Si", 0.3329, 0.1649, 0.5867], ["Si", 0.493, 0.493, 0.5858], ["Si", 0.6661, 0.8294, 0.5846], ["Si", 0.503, 0.9954, 0.5874], ["Si", 0.6637, 0.3336, 0.587], ["Si", 0.8328, 0.6655, 0.5845], ["Si", 0.832, 0.162, 0.5852], ["C", 0.165, 0.6647, 0.5725], ["C", 0.3341, 0.9973, 0.5742], ["C", 0.1676, 0.1645, 0.5716], ["C", 0.3307, 0.4983, 0.5718], ["C", 0.4979, 0.829, 0.5725], ["C", 0.4971, 0.3299, 0.5722], ["C", 0.6629, 0.6608, 0.5724], ["C", 0.8318, 0.997, 0.5713], ["C", 0.6655, 0.1653, 0.5734], ["C", 0.8321, 0.4979, 0.5722], ["C", 0.9997, 0.8322, 0.5717], ["C", 0.9985, 0.3307, 0.5719], ["Si", 0.1664, 0.6664, 0.5319], ["Si", 0.3339, 0.9999, 0.5325], ["Si", 0.1674, 0.1665, 0.5314], ["Si", 0.3332, 0.5001, 0.5315], ["Si", 0.4993, 0.8325, 0.532], ["Si", 0.4994, 0.3325, 0.532], ["Si", 0.6656, 0.6651, 0.5318], ["Si", 0.8329, 0.9995, 0.5314], ["Si", 0.6661, 0.1663, 0.5324], ["Si", 0.833, 0.4993, 0.5318], ["Si", 0.0001, 0.8331, 0.5315], ["Si", 0.9995, 0.3329, 0.5315], ["C", 0.1667, 0.5, 0.5183], ["C", 0.3333, 0.8333, 0.5183], ["C", 0.1667, 1.0, 0.5183], ["C", 0.3333, 0.3333, 0.5183], ["C", 0.5, 0.6667, 0.5183], ["C", 0.5, 0.1667, 0.5183], ["C", 0.6667, 0.5, 0.5183], ["C", 0.8333, 0.8333, 0.5183], ["C", 0.6667, 1.0, 0.5183], ["C", 0.8333, 0.3333, 0.5183], ["C", 0.0, 0.6667, 0.5183], ["C", 0.0, 0.1667, 0.5183], ["Si", 0.1667, 0.5, 0.4779], ["Si", 0.3333, 0.8333, 0.4779], ["Si", 0.1667, 1.0, 0.4779], ["Si", 0.3333, 0.3333, 0.4779], ["Si", 0.5, 0.6667, 0.4779], ["Si", 0.5, 0.1667, 0.4779], ["Si", 0.6667, 0.5, 0.4779], ["Si", 0.8333, 0.8333, 0.4779], ["Si", 0.6667, 1.0, 0.4779], ["Si", 0.8333, 0.3333, 0.4779], ["Si", 0.0, 0.6667, 0.4779], ["Si", 0.0, 0.1667, 0.4779], ["C", 0.1667, 0.6667, 0.4644], ["C", 0.3333, 0.0, 0.4644], ["C", 0.1667, 0.1667, 0.4644], ["C", 0.3333, 0.5, 0.4644], ["C", 0.5, 0.8333, 0.4644], ["C", 0.5, 0.3333, 0.4644], ["C", 0.6667, 0.6667, 0.4644], ["C", 0.8333, 0.0, 0.4644], ["C", 0.6667, 0.1667, 0.4644], ["C", 0.8333, 0.5, 0.4644], ["C", 0.0, 0.8333, 0.4644], ["C", 0.0, 0.3333, 0.4644], ["Si", 0.1667, 0.6667, 0.4241], ["Si", 0.3333, 0.0, 0.4241], ["Si", 0.1667, 0.1667, 0.4241], ["Si", 0.3333, 0.5, 0.4241], ["Si", 0.5, 0.8333, 0.4241], ["Si", 0.5, 0.3333, 0.4241], ["Si", 0.6667, 0.6667, 0.4241], ["Si", 0.8333, 0.0, 0.4241], ["Si", 0.6667, 0.1667, 0.4241], ["Si", 0.8333, 0.5, 0.4241], ["Si", 0.0, 0.8333, 0.4241], ["Si", 0.0, 0.3333, 0.4241], ["C", 1.0, 0.5, 0.4107], ["C", 0.1667, 0.8333, 0.4107], ["C", 0.0, 0.0, 0.4107], ["C", 0.1667, 0.3333, 0.4107], ["C", 0.3333, 0.6667, 0.4107], ["C", 0.3333, 0.1667, 0.4107], ["C", 0.5, 0.5, 0.4107], ["C", 0.6667, 0.8333, 0.4107], ["C", 0.5, 1.0, 0.4107], ["C", 0.6667, 0.3333, 0.4107], ["C", 0.8333, 0.6667, 0.4107], ["C", 0.8333, 0.1667, 0.4107], ["Si", 1.0, 0.5, 0.3703], ["Si", 0.1667, 0.8333, 0.3703], ["Si", 0.0, 0.0, 0.3703], ["Si", 0.1667, 0.3333, 0.3703], ["Si", 0.3333, 0.6667, 0.3703], ["Si", 0.3333, 0.1667, 0.3703], ["Si", 0.5, 0.5, 0.3703], ["Si", 0.6667, 0.8333, 0.3703], ["Si", 0.5, 1.0, 0.3703], ["Si", 0.6667, 0.3333, 0.3703], ["Si", 0.8333, 0.6667, 0.3703], ["Si", 0.8333, 0.1667, 0.3703], ["C", 0.1667, 0.6667, 0.3568], ["C", 0.3333, 0.0, 0.3568], ["C", 0.1667, 0.1667, 0.3568], ["C", 0.3333, 0.5, 0.3568], ["C", 0.5, 0.8333, 0.3568], ["C", 0.5, 0.3333, 0.3568], ["C", 0.6667, 0.6667, 0.3568], ["C", 0.8333, 0.0, 0.3568], ["C", 0.6667, 0.1667, 0.3568], ["C", 0.8333, 0.5, 0.3568], ["C", 0.0, 0.8333, 0.3568], ["C", 0.0, 0.3333, 0.3568], ["H", 0.1667, 0.6667, 0.3339], ["H", 0.3333, 0.0, 0.3339], ["H", 0.1667, 0.1667, 0.3339], ["H", 0.3333, 0.5, 0.3339], ["H", 0.5, 0.8333, 0.3339], ["H", 0.5, 0.3333, 0.3339], ["H", 0.6667, 0.6667, 0.3339], ["H", 0.8333, 0.0, 0.3339], ["H", 0.6667, 0.1667, 0.3339], ["H", 0.8333, 0.5, 0.3339], ["H", 0.0, 0.8333, 0.3339], ["H", 0.0, 0.3333, 0.3339], ["Si", 0.0014, 0.5045, 0.0018], ["Si", 0.1681, 0.8371, 0.9998], ["Si", 0.0018, 0.0017, 0.0003], ["Si", 0.1665, 0.3356, 0.9978], ["Si", 0.3359, 0.6705, 0.9999], ["Si", 0.3358, 0.1672, 0.9989], ["Si", 0.5, 0.5005, 0.9994], ["Si", 0.6669, 0.8357, 0.0003], ["Si", 0.5004, 0.0025, 0.9997], ["Si", 0.6704, 0.3391, 1.0], ["Si", 0.835, 0.669, 0.002], ["Si", 0.8324, 0.1689, 0.9986], ["C", 0.1699, 0.6707, 0.0135], ["C", 0.3348, 0.0013, 0.0134], ["C", 0.1682, 0.1695, 0.0125], ["C", 0.3338, 0.5017, 0.0125], ["C", 0.5019, 0.8364, 0.0133], ["C", 0.5018, 0.3359, 0.0129], ["C", 0.6666, 0.6686, 0.0131], ["C", 0.8339, 0.0019, 0.0127], ["C", 0.6667, 0.1696, 0.0128], ["C", 0.8346, 0.5033, 0.0146], ["C", 0.0012, 0.8354, 0.0139], ["C", 0.0003, 0.3349, 0.0127], ["Si", 0.1677, 0.6676, 0.0538], ["Si", 0.3337, 0.0002, 0.0535], ["Si", 0.167, 0.1675, 0.0531], ["Si", 0.3329, 0.4997, 0.0532], ["Si", 0.5003, 0.8339, 0.0537], ["Si", 0.5, 0.3335, 0.0534], ["Si", 0.6663, 0.6669, 0.0538], ["Si", 0.8333, 0.0004, 0.0534], ["Si", 0.6664, 0.1672, 0.0534], ["Si", 0.8332, 0.5002, 0.0543], ["Si", 0.0006, 0.8338, 0.054], ["Si", 0.0001, 0.333, 0.0533], ["C", 0.1667, 0.5, 0.0671], ["C", 0.3333, 0.8333, 0.0671], ["C", 0.1667, 1.0, 0.0671], ["C", 0.3333, 0.3333, 0.0671], ["C", 0.5, 0.6667, 0.0671], ["C", 0.5, 0.1667, 0.0671], ["C", 0.6667, 0.5, 0.0671], ["C", 0.8333, 0.8333, 0.0671], ["C", 0.6667, 1.0, 0.0671], ["C", 0.8333, 0.3333, 0.0671], ["C", 0.0, 0.6667, 0.0671], ["C", 0.0, 0.1667, 0.0671], ["Si", 0.1667, 0.5, 0.1076], ["Si", 0.3333, 0.8333, 0.1076], ["Si", 0.1667, 1.0, 0.1076], ["Si", 0.3333, 0.3333, 0.1076], ["Si", 0.5, 0.6667, 0.1076], ["Si", 0.5, 0.1667, 0.1076], ["Si", 0.6667, 0.5, 0.1076], ["Si", 0.8333, 0.8333, 0.1076], ["Si", 0.6667, 1.0, 0.1076], ["Si", 0.8333, 0.3333, 0.1076], ["Si", 0.0, 0.6667, 0.1076], ["Si", 0.0, 0.1667, 0.1076], ["C", 0.1667, 0.6667, 0.121], ["C", 0.3333, 0.0, 0.121], ["C", 0.1667, 0.1667, 0.121], ["C", 0.3333, 0.5, 0.121], ["C", 0.5, 0.8333, 0.121], ["C", 0.5, 0.3333, 0.121], ["C", 0.6667, 0.6667, 0.121], ["C", 0.8333, 0.0, 0.121], ["C", 0.6667, 0.1667, 0.121], ["C", 0.8333, 0.5, 0.121], ["C", 0.0, 0.8333, 0.121], ["C", 0.0, 0.3333, 0.121], ["Si", 0.1667, 0.6667, 0.1614], ["Si", 0.3333, 0.0, 0.1614], ["Si", 0.1667, 0.1667, 0.1614], ["Si", 0.3333, 0.5, 0.1614], ["Si", 0.5, 0.8333, 0.1614], ["Si", 0.5, 0.3333, 0.1614], ["Si", 0.6667, 0.6667, 0.1614], ["Si", 0.8333, 0.0, 0.1614], ["Si", 0.6667, 0.1667, 0.1614], ["Si", 0.8333, 0.5, 0.1614], ["Si", 0.0, 0.8333, 0.1614], ["Si", 0.0, 0.3333, 0.1614], ["C", 1.0, 0.5, 0.1747], ["C", 0.1667, 0.8333, 0.1747], ["C", 0.0, 0.0, 0.1747], ["C", 0.1667, 0.3333, 0.1747], ["C", 0.3333, 0.6667, 0.1747], ["C", 0.3333, 0.1667, 0.1747], ["C", 0.5, 0.5, 0.1747], ["C", 0.6667, 0.8333, 0.1747], ["C", 0.5, 1.0, 0.1747], ["C", 0.6667, 0.3333, 0.1747], ["C", 0.8333, 0.6667, 0.1747], ["C", 0.8333, 0.1667, 0.1747], ["Si", 1.0, 0.5, 0.2152], ["Si", 0.1667, 0.8333, 0.2152], ["Si", 0.0, 0.0, 0.2152], ["Si", 0.1667, 0.3333, 0.2152], ["Si", 0.3333, 0.6667, 0.2152], ["Si", 0.3333, 0.1667, 0.2152], ["Si", 0.5, 0.5, 0.2152], ["Si", 0.6667, 0.8333, 0.2152], ["Si", 0.5, 1.0, 0.2152], ["Si", 0.6667, 0.3333, 0.2152], ["Si", 0.8333, 0.6667, 0.2152], ["Si", 0.8333, 0.1667, 0.2152], ["C", 0.1667, 0.6667, 0.2286], ["C", 0.3333, 0.0, 0.2286], ["C", 0.1667, 0.1667, 0.2286], ["C", 0.3333, 0.5, 0.2286], ["C", 0.5, 0.8333, 0.2286], ["C", 0.5, 0.3333, 0.2286], ["C", 0.6667, 0.6667, 0.2286], ["C", 0.8333, 0.0, 0.2286], ["C", 0.6667, 0.1667, 0.2286], ["C", 0.8333, 0.5, 0.2286], ["C", 0.0, 0.8333, 0.2286], ["C", 0.0, 0.3333, 0.2286], ["H", 0.1667, 0.6667, 0.2515], ["H", 0.3333, 0.0, 0.2515], ["H", 0.1667, 0.1667, 0.2515], ["H", 0.3333, 0.5, 0.2515], ["H", 0.5, 0.8333, 0.2515], ["H", 0.5, 0.3333, 0.2515], ["H", 0.6667, 0.6667, 0.2515], ["H", 0.8333, 0.0, 0.2515], ["H", 0.6667, 0.1667, 0.2515], ["H", 0.8333, 0.5, 0.2515], ["H", 0.0, 0.8333, 0.2515], ["H", 0.0, 0.3333, 0.2515], ["O", 0.1564, 0.8267, 0.6215], ["Sn", 0.9327, 0.0841, 0.6486], ["O", 0.5132, 0.6735, 0.9151], ["O", 0.2263, 0.004, 0.8222], ["O", 0.7449, 0.0072, 0.672], ["O", 0.0239, 0.2189, 0.8516], ["O", 0.2491, 0.2107, 0.7307], ["O", 0.6617, 0.3458, 0.6213], ["O", 0.1387, 0.1533, 0.6704], ["O", 0.5055, 0.9995, 0.9642], ["O", 0.0225, 0.1681, 0.7802], ["O", 0.8927, 0.3794, 0.9162], ["O", 0.9104, 0.5568, 0.8492], ["Ca", 0.1545, 0.5207, 0.9359], ["O", 0.5937, 0.7006, 0.674], ["Sn", 0.9267, 0.1776, 0.8153], ["O", 0.6351, 0.3756, 0.8012], ["O", 0.6726, 0.828, 0.6193], ["Ca", 0.1279, 0.078, 0.8625], ["O", 0.3873, 0.804, 0.7431], ["O", 0.3312, 0.7811, 0.909], ["Sn", 0.4919, 0.8417, 0.9386], ["O", 0.6568, 0.8263, 0.9637], ["O", 0.5098, 0.9815, 0.6227], ["Sn", 0.9894, 0.766, 0.6488], ["Sn", 0.7651, 0.7908, 0.8226], ["Ca", 0.6541, 0.5372, 0.6516], ["Sn", 0.6934, 0.2537, 0.774], ["O", 0.8352, 0.6706, 0.6194], ["O", 0.6697, 0.5944, 0.8456], ["O", 0.5101, 0.187, 0.7507], ["Ca", 0.8092, 0.9728, 0.7599], ["Ca", 0.7089, 0.5972, 0.7655], ["O", 0.4681, 0.2947, 0.848], ["Ca", 0.4368, 0.4879, 0.8255], ["O", 0.6405, 0.8345, 0.7287], ["O", 0.9867, 0.3018, 0.6655], ["Sn", 0.4793, 0.2854, 0.7164], ["O", 0.4665, 0.3654, 0.6775], ["Ca", 0.4128, 0.644, 0.7089], ["O", 0.3419, 0.1649, 0.9648], ["Sn", 0.3061, 0.3795, 0.7612], ["O", 0.823, 0.1614, 0.9642], ["Ca", 0.8748, 0.0469, 0.9319], ["O", 0.9964, 0.9926, 0.9652], ["O", 0.1555, 0.6986, 0.7842], ["Sn", 0.8544, 0.5264, 0.7121], ["Ca", 0.0803, 0.2751, 0.7066], ["O", 0.006, 0.0037, 0.6188], ["Sn", 0.1517, 0.0217, 0.7048], ["O", 0.8208, 0.4578, 0.7544], ["Ca", 0.968, 0.3924, 0.8719], ["O", 0.343, 0.6805, 0.9646], ["O", 0.4718, 0.4782, 0.6209], ["Sn", 0.3184, 0.316, 0.6479], ["O", 0.7191, 0.2508, 0.8599], ["O", 0.3698, 0.0867, 0.6981], ["O", 0.2864, 0.5015, 0.7923], ["O", 0.7527, 0.9785, 0.82], ["Ca", 0.8508, 0.6902, 0.8827], ["O", 0.0019, 0.5194, 0.9672], ["O", 0.84, 0.8264, 0.9195], ["O", 0.6851, 0.3348, 0.6996], ["Sn", 0.6651, 0.6603, 0.9398], ["Ca", 0.5536, 0.0092, 0.7194], ["O", 0.8367, 0.158, 0.6202], ["Ca", 0.7822, 0.3025, 0.6529], ["O", 0.3293, 0.1654, 0.6224], ["O", 0.5049, 0.5046, 0.9638], ["O", 0.1338, 0.8602, 0.6798], ["O", 0.9971, 0.4934, 0.6208], ["Ca", 0.414, 0.7508, 0.7923], ["O", 0.1648, 0.8411, 0.965], ["Sn", 0.4244, 0.1705, 0.8128], ["O", 0.6931, 0.5166, 0.9158], ["Ca", 0.049, 0.7572, 0.82], ["O", 0.2784, 0.4679, 0.671], ["O", 0.0619, 0.5881, 0.7208], ["O", 0.4296, 0.8488, 0.6789], ["O", 0.8845, 0.5693, 0.6691], ["Sn", 0.5581, 0.8445, 0.6498], ["Ca", 0.0528, 0.46, 0.7699], ["Sn", 0.1483, 0.48, 0.643], ["O", 0.1355, 0.0564, 0.9103], ["O", 0.69, 0.3565, 0.965], ["Ca", 0.6135, 0.0122, 0.8572], ["O", 0.5456, 0.082, 0.8051], ["Ca", 0.128, 0.0333, 0.7788], ["O", 0.2115, 0.4729, 0.8882], ["Sn", 0.3793, 0.6642, 0.8837], ["O", 0.4975, 0.4616, 0.7401], ["O", 0.6415, 0.9889, 0.9103], ["Sn", 0.1892, 0.7622, 0.7435], ["Sn", 0.8557, 0.5152, 0.9396], ["O", 0.7501, 0.1366, 0.7505], ["O", 0.596, 0.6894, 0.796], ["O", 0.895, 0.8741, 0.6647], ["Sn", 0.6981, 0.4104, 0.8431], ["O", 0.1397, 0.9123, 0.7413], ["O", 0.4596, 0.7458, 0.8464], ["Sn", 0.0531, 0.8838, 0.9368], ["O", 0.8728, 0.3194, 0.8022], ["O", 0.1649, 0.3255, 0.6195], ["Ca", 0.6686, 0.1876, 0.9342], ["O", 0.2085, 0.4531, 0.7361], ["Sn", 0.7701, 0.8333, 0.6991], ["Ca", 0.3115, 0.2928, 0.9359], ["O", 0.3244, 0.2638, 0.7934], ["O", 0.9576, 0.0091, 0.7175], ["O", 0.9002, 0.8136, 0.7898], ["O", 0.0078, 0.6949, 0.917], ["O", 0.1698, 0.3436, 0.9627], ["O", 0.7983, 0.6764, 0.7194], ["Ca", 0.3441, 0.9833, 0.6533], ["O", 0.8313, 0.6668, 0.966], ["O", 0.9353, 0.8681, 0.8491], ["O", 0.3223, 0.6555, 0.622]]}, "definitions": "The barrier for holes is the channel's valence edge less the insulator's, and that for electrons is the insulator's conduction edge less the channel's. By our own rule, the glass's valence edge passes over one filled level for every 20 anions, which in oxides usually puts it 0.2 to 0.7 eV under the highest, and with nitrogen can put it further. Its conduction edge passes over up to as many empty levels that are spread over fewer than ten atoms.", "run_times": ["r²SCAN and HSE06 on the channel's crystal (8 atoms): 8 s on 16 vCPUs (Intel Xeon).", "melt, quench and vibrations of the glass with PET-MAD, 6 runs (110 atoms): 1,600 to 2,189 s each on 4 vCPUs (AMD EPYC).", "r²SCAN relaxation of the glass in the DFT code, 6 runs (110 atoms): 118 to 710 s each on 16 vCPUs (AMD EPYC, Intel Xeon).", "levels of the glass in the DFT code, once with HSE06 and twice with dielectric-dependent PBE0, 6 runs (110 atoms): 323 to 599 s each on 16 vCPUs (AMD EPYC).", "melt and quench of the insulator on the channel with PET-MAD, 10 runs (285 atoms): 646 to 2,252 s each on 16 vCPUs (AMD EPYC, Intel Xeon).", "r²SCAN relaxation of the stack in the DFT code, 10 runs (381 atoms): 249 to 651 s each on 16 vCPUs (AMD EPYC, Intel Xeon)."]}